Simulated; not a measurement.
{"formula": "Ag2ZnGeTe4", "space_group": "I-4", "property": "band gap under pressure", "method": {"name": "r²SCAN+rVV10, from cells of slightly less and more volume with the shape and atoms relaxed, at 0 K", "program": "dft", "known_error": "In our tests of r²SCAN on nine mostly stiff crystals without moments, the gap's dE/d ln V was on average 1.0 eV from the measured one and its dE/dP 7 meV per GPa, though a soft crystal's error per GPa can be many times that."}, "notes": ["The remaining notes are on the crystal's structure and ground state.", "The ground state's two gaps alone don't show whether spin–orbit coupling has inverted the bands.", "r²SCAN+rVV10 puts Cu's and Ag's filled d levels too high, so such a compound's gap is typically 0.6 to 1.1 eV too narrow, and can close.", "With spin–orbit coupling a gap in r²SCAN+rVV10 is usually too narrow, unless the bands are inverted, so it needn't be nearer the real one than the gap without."], "caution": "Some of these results are doubtful; see the notes after them.", "structure": {"cell": {"a": 6.32, "c": 12.007}, "sites": [["Ag", "2a", 0, 0, 0], ["Ag", "2c", 0, 0.5, 0.25], ["Zn", "2b", 0, 0, 0.5], ["Ge", "2d", 0, 0.5, 0.75], ["Te", "8g", 0.2305, 0.2535, 0.6242]], "relaxed_in": "r²SCAN+rVV10", "starting_structure": "a calculated one, made by putting other elements into a structure from the Materials Project or the Crystallography Open Database and relaxing it with the learned potential PET-OMat"}, "values": {"gap_slope_with_pressure_meV_per_GPa": 47.6, "gap_slope_with_log_volume_eV": -2.33, "least_direct_gap_slope_with_log_volume_eV": -2.33, "hydrostatic_bulk_modulus_GPa": 48.9}, "ground_state": {"method": "r²SCAN+rVV10", "program": "dft", "energy_above_hull_meV_per_atom": 0, "band_gap_eV": 0.43, "band_gap_with_spin_orbit_eV": 0.25, "magnetic_order": "none"}, "notes_on_the_results": {"notes": ["With 2% less and more volume (steps of 0.02 in ln V), and the shape and atoms relaxed, the pressure changes by +1.03 and −0.93 GPa, which is a bulk modulus of 48.9 GPa. Each 1% of volume changes a by 0.31% and c by 0.37%.", "The r²SCAN+rVV10 gap changes by +46 meV when squeezed and by −47 meV when stretched, so dE/d ln V is −2.33 eV and dE/dP is 47.6 meV per GPa.", "The gap stays direct, so the least direct gap has nearly the same slope.", "Spin–orbit coupling may invert the bands, and these values, which leave it out, could then be far off."]}, "run_times": {"this_property": ["r²SCAN+rVV10 relaxation in a fixed cell, 5 runs (8 atoms, 147 k-points): from 18 s (1 step) to 43 s (3 steps) on 16 vCPUs, summing to 2.2 min.", "r²SCAN+rVV10 single point with band energies, 3 runs (8 atoms, 5×5×5 k-mesh, bands at 37 k-points): 27 to 44 s each on 4 vCPUs, summing to 98 s.", "Together these used 42 vCPU-minutes."]}}